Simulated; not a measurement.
{"formula": "Ca2Ge", "space_group": "Pnma", "property": "an insulator's gap by GW with its levels iterated, and r²SCAN's screening held", "method": {"name": "evGW₀, starting from the crystal as relaxed in r²SCAN", "program": "VASP 6.6.1; our DFT code", "as_run": ["evGW₀, by VASP on top of our DFT code's G₀W₀, on the structure that r²SCAN relaxed in our DFT code, without spin–orbit coupling or phonons. The levels in G are iterated, while the orbitals and the screening stay r²SCAN's."], "by_quantity": ["band gap, least direct gap: evGW₀"], "in_general": "The quasiparticle levels are put back into the Green's function until they reproduce themselves, while the orbitals and the screening stay r²SCAN's. That suits s and p semiconductors, and fails where r²SCAN's bands are poor. Spin–orbit coupling and phonons are left out. On nine simple solids it missed measured gaps, with phonons' effect removed, by 0.1 eV on average and 0.4 at worst. Our DFT code calculates the first step and VASP the further cycles. Our own scripts extrapolate the first step in plane waves and k-points, add the cycles' change, and interpolate onto denser bands.", "caveats": ["This is the usual orthorhombic Ca₂Ge. A hexagonal structure has also been reported, whose bonds are implausible."]}, "notes": ["evGW₀, by VASP on top of our DFT code's G₀W₀, on the structure that r²SCAN relaxed in our DFT code, without spin–orbit coupling or phonons. The levels in G are iterated, while the orbitals and the screening stay r²SCAN's."], "values": {"band_gap_by_evGW₀_in_eV": 1.04, "least_direct_gap_by_evGW₀_in_eV": 1.04}, "structure": {"cell": {"a": 7.654, "b": 4.832, "c": 9.015}, "sites": [["Ca", "4c", 0.0188, 0.25, 0.1768], ["Ca", "4c", 0.1531, 0.25, 0.5757], ["Ge", "4c", 0.2536, 0.25, 0.8966]], "relaxed_in": "r²SCAN", "starting_structure": "a calculated one from the Materials Project"}, "notes_on_the_results": {"notes": ["Band gap by evGW₀: 1.04 eV, direct, at Γ.", "Between the two edge states r²SCAN gives a gap of 0.60 eV, one step of GW from it gives 0.95 and evGW₀ gives 1.04.", "One step keeps only the share Z of the correction, 0.73 at the top and 0.74 at the bottom, and iterating the levels restores part of the rest.", "Convergence: the first step is our DFT code's, extrapolated in its k-mesh and basis, with a remainder that is fitted to higher cutoffs in small cells. What the cycles add to it is VASP's, on 4 k-points with the screening cut off at 100 eV. The numerical error is about ±0.08 eV, its largest part from the first step's extrapolations."], "on_the_method": {"caveats": ["The numerical error is about ±0.08 eV, its largest part from the first step's extrapolations."], "uncertainty_of_the_calculation": {"band gap": "0.08 eV"}}}, "run_times": {"this_calculation": ["Our DFT code, G₀W₀@r²SCAN quasiparticle energies with their ground state, 2 runs (12 atoms): 28 s (24 k-points, 825 bands, 100 eV screening cutoff) and 88 s (2 k-points, 3,242 bands, 260 eV screening cutoff) on 16 vCPUs (AMD EPYC).", "Our DFT code, G₀W₀@r²SCAN quasiparticle energies with their ground state (12 atoms, 54 k-points, 825 bands, 100 eV screening cutoff): 42 s on 60 vCPUs (AMD EPYC).", "Our DFT code, G₀W₀@r²SCAN quasiparticle energies with their ground state, 3 runs (12 atoms, 2 k-points): from 15 s (825 bands, 100 eV screening cutoff) to 83 s (1,673 bands, 165 eV screening cutoff) on 4 vCPUs (Intel Xeon), summing to 2.4 min.", "Our DFT code, r²SCAN single point with band energies, 2 runs (12 atoms, 72 k-points): 12 s (bands at 18 k-points) and 16 s (bands at 1 k-point) on 4 vCPUs (Intel Xeon)."]}}